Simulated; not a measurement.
{"material": "amorphous SiO₂/largely crystalline HfO₂ with an oxide layer of 50% B and 50% Sc", "family": "dipole layers between amorphous silica and largely crystalline hafnia", "design": {"dopant": "B", "codopant": "Sc", "share": 50}, "added_cations_1e14_per_cm2": {"B": 3.63, "Sc": 3.63}, "method": "Learned potentials made this structure. NEP89 quenched the two films, and PET-MAD relaxed them, and then, with every mass set to 25 u, melted the middle of the stack at 5000 K, held it at 3200 K for 4.5 ps, cooled it to 1400 K in 9 ps and then to 100 K, and relaxed it. r²SCAN at 500 eV (PAW, Γ point, dipole correction) then relaxed it for up to 12 steps, towards 0.12 eV/Å. Atoms tagged 0 stayed where the potentials put them, and those tagged 2 moved as one body. The undoped stacks' and crystalline oxides' values were calculated beforehand in the DFT code, with the same PAW files. A threshold shift is the vacuum step of a blank, which is the same stack with a layer of HfO₂, less this stack's.", "check_against_measurements": "This method missed its check: for six elements, differences between mean shifts were 0.32 V off, where 0.25 was allowed and predicting no change gives 0.44. That supports a large change's direction, and not its size. The other quantities are unchecked. No measured shift was compared for B. Measured with Sc alone, in other stacks: −0.05 V for a whole film of its oxide, with fixed charge taken out (Adachi et al., ECS Transactions 11(4), 157, 2007).", "limits": "There is no silicon channel, gate metal or fixed charge, and the layer was put at the interface by hand. The potentials have no explicit long-range electrostatics. PET-MAD's energies favour large dipoles more than r²SCAN's do, so it probably exaggerates differences between layers. The slab's free faces can set its gap. The melt's height is fixed by an assumed volume for each oxide, which the added thickness mostly repeats.", "note": "This is one small glass. Its step scatters from glass to glass by 0.6 to 1.2 V, depending on the layer, so only the mean of many is a prediction. A state's shares are as the DFT code divides it among the atoms, and another division would give other shares.", "zero_of_the_shifts": "The blank only adds HfO₂ to HfO₂, which should shift nothing, yet its vacuum step lies 0.26 ± 0.05 V from that of the stack with no layer, for an unknown cause. So the zero of these shifts is unsure by about that much, and those from the blank were mostly more negative than the measured ones. This layer's mean shift is negative from the blank and positive from the stack with no layer, so the calculation doesn't show which way it moves a threshold.", "threshold_shift_of_all_cells_V": {"mean": -0.208, "standard_error": 0.075, "cells": 126, "mean_from_the_stack_with_no_layer": 0.061}, "r2SCAN": {"vacuum_step_hafnia_less_silica_eV": -1.54, "slab_gap_eV": 4.16, "highest_filled_state_shares": {"O": 0.94, "Si": 0.0, "Hf": 0.03, "B": 0.01, "Sc": 0.03}, "lowest_empty_state_shares": {"O": 0.4, "Si": 0.0, "Hf": 0.59, "B": 0.0, "Sc": 0.01}, "threshold_shift_V": -0.15, "largest_force_left_eV_per_angstrom": 0.084, "dopants": {"B": {"effective_coordination_number": 2.92, "oxygen_bond_angstrom": 1.373, "share_of_its_oxygens_on_Si": 0.18, "share_of_its_oxygens_on_Hf": 0.55}, "Sc": {"effective_coordination_number": 4.71, "oxygen_bond_angstrom": 2.078, "share_of_its_oxygens_on_Si": 0.27, "share_of_its_oxygens_on_Hf": 0.47}}, "Si_O_Si_bridges": 45, "oxygens_on_one_Si": 6, "O_O_bonds": 0}, "structure_from_the_learned_potentials": {"cell_angstrom": [10.5, 10.5, 29.0], "elements": "O O O O O O O O O Si O O Si Si O Si Si Si O O O O O O O Si O O O O O Si O O O O O O O O O O Si Si Si O Si O O O Si O O O Si Si O O Si Si Si O Si O Si Si O O Si O Si Si O Hf O O O O O O O Hf Hf O O O Hf Hf O Hf O O O Hf Hf O Hf O O O Hf O O O O O O Hf O O O O Hf O O Hf O Hf Hf O O O O Hf O Hf O O O O O Hf O Hf Hf O Hf Hf O Hf O Hf O O O O B O Sc O B Sc O O Sc Sc O B O O O O O B", "tags": "10010001001010111010110111011000110111100011001000000010111011111011000022212112122111212112221111111212121121222111112212211211122222122122212211111111111111111111", "positions_angstrom": [[2.304, 2.571, 10.461], [7.977, 2.748, 7.081], [0.426, 9.484, 7.663], [2.847, 9.71, 12.601], [2.584, 2.646, 5.953], [4.185, 0.449, 6.415], [9.515, 9.741, 5.477], [1.467, 5.828, 9.963], [2.039, 4.202, 7.98], [7.746, 1.691, 8.276], [0.215, 9.424, 12.349], [6.371, 1.012, 7.82], [2.509, 1.161, 9.703], [0.568, 9.525, 6.037], [5.421, 5.755, 13.982], [5.267, 4.881, 9.947], [1.506, 5.944, 11.562], [9.56, 9.828, 8.451], [6.346, 10.156, 10.53], [1.297, 8.131, 5.54], [8.552, 6.093, 10.345], [4.011, 0.587, 9.902], [8.597, 4.931, 5.84], [7.42, 1.099, 14.687], [7.471, 1.968, 9.904], [3.213, 3.347, 11.568], [0.085, 3.268, 6.452], [7.954, 5.855, 12.903], [5.83, 5.562, 11.372], [8.351, 9.051, 7.696], [9.152, 0.88, 8.281], [5.559, 10.349, 7.073], [3.595, 2.635, 12.936], [10.493, 6.118, 12.119], [2.138, 6.81, 7.715], [9.643, 9.294, 9.941], [8.597, 8.11, 11.997], [6.269, 1.512, 12.4], [2.352, 4.661, 12.061], [9.245, 4.48, 8.423], [2.243, 1.184, 8.106], [7.773, 6.522, 7.791], [8.945, 6.545, 11.843], [3.521, 8.338, 12.092], [9.147, 3.828, 6.915], [1.614, 5.299, 5.657], [6.449, 2.174, 13.9], [8.038, 7.598, 5.454], [1.598, 0.23, 5.704], [6.657, 4.666, 9.05], [1.607, 3.85, 6.461], [4.051, 5.562, 8.973], [10.165, 6.702, 6.82], [6.602, 9.758, 5.933], [7.129, 0.935, 11.149], [1.216, 6.734, 6.38], [1.509, 0.213, 10.564], [4.592, 7.872, 13.237], [4.944, 9.767, 9.842], [2.69, 1.112, 6.536], [6.492, 5.195, 12.835], [2.374, 7.228, 11.995], [9.34, 9.445, 11.514], [4.268, 8.549, 10.674], [1.451, 10.467, 12.185], [8.066, 5.465, 8.971], [4.543, 3.606, 10.623], [8.506, 0.309, 11.761], [8.619, 6.443, 6.418], [5.19, 9.317, 8.304], [2.451, 5.576, 8.728], [8.099, 9.102, 6.084], [5.601, 3.978, 21.729], [4.131, 7.479, 23.116], [2.835, 2.232, 23.491], [4.316, 9.28, 19.855], [5.278, 9.229, 23.542], [9.321, 5.669, 19.46], [6.79, 6.127, 16.323], [8.13, 3.98, 21.539], [9.899, 4.033, 17.658], [6.717, 5.729, 22.02], [1.466, 2.232, 22.016], [1.789, 2.225, 19.858], [6.747, 5.901, 19.731], [3.567, 4.597, 15.602], [1.468, 9.231, 22.014], [5.706, 2.102, 18.322], [0.029, 2.229, 23.543], [3.003, 0.394, 19.439], [1.726, 5.979, 19.731], [2.836, 9.234, 23.489], [2.834, 5.735, 23.49], [4.131, 0.479, 23.119], [8.39, 3.858, 19.088], [4.325, 2.143, 19.823], [3.317, 3.857, 19.488], [7.831, 8.15, 15.362], [9.644, 10.352, 16.501], [5.366, 2.584, 15.101], [5.683, 9.238, 18.288], [2.881, 7.481, 21.532], [1.725, 9.159, 19.883], [5.276, 5.728, 23.542], [1.375, 9.174, 15.718], [8.085, 5.732, 23.495], [7.034, 2.207, 19.874], [7.704, 10.07, 15.943], [0.351, 3.981, 21.73], [7.075, 9.211, 19.888], [0.352, 7.481, 21.729], [0.029, 9.23, 23.542], [9.382, 7.48, 23.122], [5.092, 7.241, 18.503], [1.513, 0.521, 17.98], [3.159, 7.612, 19.473], [7.12, 3.51, 17.585], [0.681, 9.188, 17.6], [4.13, 3.978, 23.12], [8.131, 0.48, 21.537], [3.09, 0.6, 15.268], [8.087, 2.232, 23.496], [8.132, 7.479, 21.537], [0.735, 2.421, 17.897], [9.607, 9.398, 19.254], [6.718, 2.231, 22.022], [7.133, 0.4, 17.842], [5.581, 9.326, 16.265], [7.493, 7.999, 17.664], [2.88, 0.481, 21.533], [5.603, 0.481, 21.729], [9.383, 0.479, 23.12], [0.352, 0.48, 21.725], [1.466, 5.732, 22.016], [0.604, 5.613, 18.06], [5.277, 2.229, 23.546], [6.719, 9.23, 22.019], [8.403, 0.43, 19.491], [5.605, 7.479, 21.728], [9.381, 3.98, 23.123], [8.086, 9.233, 23.494], [8.594, 7.567, 19.331], [2.878, 3.981, 21.535], [0.028, 5.731, 23.544], [4.332, 5.653, 19.888], [1.15, 1.124, 13.239], [2.968, 5.802, 15.804], [6.838, 3.708, 13.409], [0.978, 0.566, 15.136], [9.517, 2.065, 19.126], [7.359, 7.343, 16.361], [5.688, 4.482, 16.188], [4.487, 0.472, 17.974], [1.22, 2.368, 15.949], [3.46, 9.265, 15.848], [3.234, 2.555, 14.859], [4.65, 3.758, 17.864], [5.47, 6.214, 19.349], [3.67, 6.936, 15.179], [10.212, 7.418, 17.873], [1.865, 6.09, 16.515], [2.795, 8.549, 17.696], [1.947, 3.979, 18.068], [4.575, 6.829, 14.121]]}, "structure_after_r2SCAN": {"cell_angstrom": [10.5, 10.5, 29.0], "elements": "O O O O O O O O O Si O O Si Si O Si Si Si O O O O O O O Si O O O O O Si O O O O O O O O O O Si Si Si O Si O O O Si O O O Si Si O O Si Si Si O Si O Si Si O O Si O Si Si O Hf O O O O O O O Hf Hf O O O Hf Hf O Hf O O O Hf Hf O Hf O O O Hf O O O O O O Hf O O O O Hf O O Hf O Hf Hf O O O O Hf O Hf O O O O O Hf O Hf Hf O Hf Hf O Hf O Hf O O O O B O Sc O B Sc O O Sc Sc O B O O O O O B", "tags": "10010001001010111010110111011000110111100011001000000010111011111011000022212112122111212112221111111212121121222111112212211211122222122122212211111111111111111111", "positions_angstrom": [[2.311, 2.548, 10.458], [7.977, 2.748, 7.081], [0.426, 9.484, 7.663], [2.835, 9.694, 12.595], [2.584, 2.646, 5.953], [4.185, 0.449, 6.415], [9.515, 9.741, 5.477], [1.507, 5.851, 9.983], [2.039, 4.202, 7.98], [7.746, 1.691, 8.276], [0.224, 9.42, 12.302], [6.371, 1.012, 7.82], [2.546, 1.156, 9.683], [0.568, 9.525, 6.037], [5.556, 5.944, 13.884], [5.265, 4.898, 9.914], [1.562, 5.939, 11.581], [9.56, 9.828, 8.451], [6.35, 10.137, 10.544], [1.297, 8.131, 5.54], [8.609, 6.115, 10.311], [4.075, 0.657, 9.875], [8.597, 4.931, 5.84], [7.575, 1.286, 14.504], [7.471, 1.968, 9.897], [3.234, 3.336, 11.539], [0.085, 3.268, 6.452], [8.04, 5.808, 12.821], [5.827, 5.64, 11.301], [8.351, 9.051, 7.696], [9.152, 0.88, 8.281], [5.559, 10.349, 7.073], [3.711, 2.653, 12.882], [10.556, 6.179, 12.116], [2.138, 6.81, 7.715], [9.641, 9.288, 9.933], [8.591, 8.112, 11.972], [6.251, 1.562, 12.345], [2.336, 4.611, 12.065], [9.245, 4.48, 8.423], [2.243, 1.184, 8.106], [7.773, 6.522, 7.791], [9.011, 6.57, 11.802], [3.553, 8.37, 12.02], [9.147, 3.828, 6.915], [1.614, 5.299, 5.657], [6.455, 2.251, 13.825], [8.038, 7.598, 5.454], [1.598, 0.23, 5.704], [6.657, 4.666, 9.05], [1.607, 3.85, 6.461], [4.051, 5.562, 8.973], [10.165, 6.702, 6.82], [6.602, 9.758, 5.933], [7.127, 0.936, 11.135], [1.216, 6.734, 6.38], [1.578, 0.128, 10.474], [4.778, 8.039, 13.056], [4.952, 9.802, 9.82], [2.69, 1.112, 6.536], [6.537, 5.281, 12.725], [2.505, 7.162, 12.046], [9.333, 9.448, 11.499], [4.183, 8.588, 10.562], [1.458, 10.45, 12.091], [8.066, 5.465, 8.971], [4.553, 3.628, 10.596], [8.5, 0.308, 11.757], [8.619, 6.443, 6.418], [5.19, 9.317, 8.304], [2.451, 5.576, 8.728], [8.099, 9.102, 6.084], [5.757, 4.226, 21.334], [4.288, 7.727, 22.721], [2.992, 2.48, 23.096], [4.456, 9.514, 19.472], [5.434, 9.476, 23.147], [9.459, 5.889, 19.102], [7.048, 6.313, 16.057], [8.287, 4.228, 21.144], [10.03, 4.244, 17.31], [6.874, 5.976, 21.625], [1.623, 2.479, 21.622], [1.942, 2.462, 19.486], [6.91, 6.157, 19.334], [3.688, 4.803, 15.343], [1.625, 9.478, 21.619], [5.845, 2.337, 17.876], [0.186, 2.476, 23.148], [3.168, 0.64, 19.048], [1.883, 6.216, 19.355], [2.993, 9.481, 23.094], [2.991, 5.982, 23.095], [4.288, 0.726, 22.724], [8.519, 4.082, 18.713], [4.467, 2.379, 19.397], [3.483, 4.111, 19.107], [8.009, 8.304, 14.956], [9.786, 10.559, 16.235], [5.456, 2.625, 15.115], [5.812, 9.475, 17.897], [3.038, 7.728, 21.137], [1.875, 9.391, 19.485], [5.432, 5.976, 23.147], [1.465, 9.346, 15.415], [8.242, 5.979, 23.101], [7.159, 2.444, 19.465], [7.871, 10.194, 15.645], [0.507, 4.229, 21.335], [7.212, 9.442, 19.504], [0.508, 7.729, 21.334], [0.186, 9.478, 23.147], [9.538, 7.728, 22.727], [5.252, 7.469, 18.102], [1.656, 0.753, 17.612], [3.328, 7.831, 19.094], [7.292, 3.723, 17.182], [0.841, 9.383, 17.326], [4.286, 4.226, 22.725], [8.288, 0.728, 21.142], [3.143, 0.784, 15.043], [8.244, 2.48, 23.102], [8.289, 7.727, 21.143], [0.862, 2.649, 17.596], [9.749, 9.617, 18.936], [6.875, 2.478, 21.627], [7.257, 0.614, 17.474], [5.708, 9.508, 15.887], [7.668, 8.304, 17.255], [3.037, 0.728, 21.138], [5.76, 0.728, 21.335], [9.54, 0.727, 22.725], [0.509, 0.728, 21.331], [1.623, 5.98, 21.621], [0.715, 5.827, 17.711], [5.434, 2.477, 23.151], [6.876, 9.478, 21.624], [8.536, 0.651, 19.101], [5.762, 7.727, 21.334], [9.538, 4.227, 22.728], [8.243, 9.48, 23.1], [8.73, 7.794, 18.957], [3.035, 4.228, 21.14], [0.185, 5.978, 23.149], [4.502, 5.906, 19.526], [1.146, 1.2, 13.01], [3.057, 5.988, 15.51], [6.744, 3.803, 13.357], [1.041, 0.756, 14.928], [9.653, 2.29, 18.795], [7.564, 7.547, 15.998], [5.877, 4.719, 15.863], [4.622, 0.699, 17.586], [1.333, 2.612, 15.648], [3.535, 9.431, 15.456], [3.304, 2.741, 14.784], [4.842, 4.068, 17.543], [5.63, 6.456, 18.955], [3.773, 7.139, 14.952], [10.33, 7.638, 17.532], [1.903, 6.274, 16.126], [2.939, 8.729, 17.327], [2.086, 4.21, 17.719], [4.725, 7.025, 13.961]]}, "run_times": ["melt and quench of 2 cells with the learned potential PET-MAD, 64 runs (164 atoms): 2,344 to 6,112 s each on 4 vCPUs (AMD EPYC, Intel Xeon).", "r²SCAN relaxation, 128 runs (164 atoms): 100 to 1,274 s each on 16 vCPUs (AMD EPYC, Intel Xeon).", "HSE06 single point, 4 runs (164 atoms): 484 to 896 s each on 16 vCPUs (AMD EPYC, Intel Xeon)."]}